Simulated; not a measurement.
{"what": "The passage of one Ru atom through monolayer 1H-WSe₂ with a vacancy of one W and all its six Se neighbours.", "series": ["Metals through monolayer 1H-WSe₂ with a vacancy of one W and all its six Se neighbours (the metal changes)", "Ru through openings in monolayer 1H-WSe₂ (the opening changes)"], "method": "Plane-wave PAW DFT in our DFT code, with a smooth cutoff about 450 eV, Gaussian smearing of 0.01 eV, a dipole correction and a search for lower electronic states at each minimum and top. Structures, and every value that names no other method, are from r²SCAN+rVV10 on Γ alone, at its own lattice constant. The values of HSE06+rVV10, rev-vdW-DF2, RPBE are single points at those structures, and not their own minima or saddles. HSE06's rVV10 has our DFT code's own fitted damping. RPBE has no dispersion. Each value under energies includes the change that r²SCAN+rVV10 gave on a Γ-centred 3×3 k-mesh. The periodic cell is neutral, with one guest, and the sheet free-standing, with no substrate, metal film or field. Energies are static, with no zero-point or thermal terms, and with collinear spin and no spin–orbit coupling.", "search": "The learned potential PET-MAD-S 1.6 proposed the structures: it dropped the atom on up to ten spots of each face (or of one, where they're alike) and put it at 16 random places in the sheet, all within 3.9 Å of the defect's middle. The minima and tops given here were then relaxed in r²SCAN+rVV10, with every atom free and the cell fixed, the tops by a climbing elastic band. The atom was also dropped into the widest channel in r²SCAN+rVV10 itself. The path is the lowest over all those hops, which may be joined through copies by symmetry. Hops that looked far lower than the highest weren't climbed. No path was tried on which the atom stays behind in place of one of the sheet's, so a lower route may exist.", "lab_check": "The barriers are unchecked, as we found no measured one for a metal's passage through a known opening. Against related measurements, mostly on supported sheets or bulk crystals, r²SCAN+rVV10 missed two of our marks. Taking a top under the free atom's energy plus 0.3 eV as passable, it gave 4 of 5 reported outcomes (3 of them inferred with DFT's help), but not the only one that was blocked, Au at bilayer silica. For K on graphene it gave a binding 46% (0.46 eV) stronger, and a height just over 7% lower, than those on graphite, against marks of 25% and 7%. It met our marks on 6 bond lengths in graphene's holes (1.2% off on average; 4 are EXAFS fits of N-doped carbon powders) and on adatoms' sites and magnetism (5 of 6 right, but not Co's site).", "known_errors": "The search can miss a lower path or minimum. A second one, with other random starts and twice the effort, moved 5 of 58 random cases' barriers by over 0.1 eV: one down by 0.4 eV (53%), and four up by 8 to 14%. Another learned potential led DFT to a barrier over 0.1 eV lower in 2 of 27 (by 4 to 5%), and to such a deeper minimum in 1 of 28 (by 7% of its binding). Cells about twice as large moved 10 barriers by 0.05 eV on average (1.5% of their mean, but 45% of the smallest), and their binding energies by up to 7%, though the cases that depend most on the k-mesh weren't among them. In 4 cases VASP, on the same structures, differed by up to 0.02 eV in the barrier (at most 8%) and up to 0.13 eV in the binding energy (29% of that one).", "definitions": "A minimum counts if the guest has pulled none of the sheet's atoms from its place and lies within 4.7 Å of the defect's axis, or else only where no other was found. A landing is the lowest such one that an atom dropped from that side relaxed into, which can lie within the sheet, or at which the proposed paths stopped at over 2.2 Å from the middle on that side, if the way from there has the same top. A barrier is the path's top over that landing, so it leaves out the energy to get away again afterwards. The binding energy is the free atom's and the empty sheet's, less that of the deepest minimum that counts, which needn't lie on the path. A height is over the sheet's middle plane, as that lies about the atom. The solid metal is hcp Ru.", "empty_sheet": {"cell": "W26Se48", "unstrained_lattice_constant_A": 3.299, "faces_are_alike": true, "widest_straight_channel_radius_to_the_nuclei_A": 3.27, "cell_moment_muB": {"r²SCAN+rVV10": 0.0, "HSE06+rVV10": 0.0, "rev-vdW-DF2": 0.0, "RPBE": 0.0}, "highest_filled_and_lowest_empty_level_from_the_upper_vacuum_eV": {"r²SCAN+rVV10": [-5.24, -4.92], "HSE06+rVV10": [-5.53, -4.79]}, "about": "This is the lowest form that was found from starts near the plain cut. One whose atoms have hopped to other sites could be lower.", "largest_move_as_the_opening_relaxed_A": 0.46}, "free_atom_moment_muB": {"r²SCAN+rVV10": 4.0, "HSE06+rVV10": 4.0, "rev-vdW-DF2": 4.0, "RPBE": 4.0}, "outcome": "From above the atom relaxes as far as it does from below, so no barrier was found on the way in. What holds it back is the depth of its minimum. In r²SCAN+rVV10 the opening holds the atom 4.6 eV more tightly than the perfect sheet does, so getting away costs more than passing.", "energies": {"barrier_from_above_eV": {"r²SCAN+rVV10": 0.0}, "binding_energy_eV": {"r²SCAN+rVV10": 6.75, "HSE06+rVV10": 6.4, "rev-vdW-DF2": 7.02, "RPBE": 6.06}, "deepest_minimum_over_the_solid_metal_eV": {"r²SCAN+rVV10": -0.08}, "deepest_minimum_over_an_adatom_on_the_perfect_sheet_eV": {"r²SCAN+rVV10": -4.58, "HSE06+rVV10": -4.46, "rev-vdW-DF2": -4.51, "RPBE": -4.46}}, "agreement": {"binding_energy": "The 4 functionals span 0.96 eV (14% of r²SCAN+rVV10's value), and agree on the sign."}, "landing_from_above": {"height_A": 0.0, "nearest_neighbours_A": {"W": [2.41, 2.41]}, "guest_hirshfeld_moment_muB": 1.22, "guest_bader_charge_e": -0.35, "largest_move_of_a_sheet_atom_A": 0.38, "cell_moment_muB": {"r²SCAN+rVV10": 4.0, "HSE06+rVV10": 4.0, "rev-vdW-DF2": 2.0, "RPBE": 4.0}, "highest_filled_and_lowest_empty_level_from_the_upper_vacuum_eV": {"r²SCAN+rVV10": [-5.25, -4.92], "HSE06+rVV10": [-5.51, -4.76]}}, "structures": {"about": "Cartesian positions in Å, from r²SCAN+rVV10, of the guest and of 24 of the sheet's atoms about its way.", "cell": [[14.846, 8.572, 0.0], [-14.846, 8.572, 0.0], [0.0, 0.0, 17.0]], "empty": ["W 3.24 -0.38 0.00", "Se 4.90 -1.01 1.70", "Se 4.90 -1.01 -1.70", "Se -2.94 1.70 1.58", "Se -2.94 1.70 -1.58", "W -1.34 2.98 0.00", "Se -1.60 4.74 1.70", "Se -1.60 4.74 -1.70", "W 1.35 2.98 0.00", "Se 2.91 1.67 1.58", "Se 2.91 1.67 -1.58", "Se 1.60 4.74 1.71", "Se 1.60 4.74 -1.71", "W -1.91 -2.66 0.00", "Se 0.01 -3.35 1.58", "Se 0.01 -3.35 -1.58", "W 1.95 -2.62 0.00", "Se 3.32 -3.74 1.70", "Se 3.32 -3.74 -1.70", "Se -3.31 -3.75 1.71", "Se -3.31 -3.75 -1.71", "Se -4.90 -0.99 1.70", "Se -4.90 -0.99 -1.70", "W -3.25 -0.33 0.00"], "landing_from_above": ["Ru 0.00 0.81 0.00", "W 3.17 -0.21 0.00", "Se 4.88 -0.94 1.67", "Se 4.88 -0.94 -1.67", "Se -3.15 1.74 1.66", "Se -3.15 1.74 -1.66", "W -1.55 2.66 0.00", "Se -1.62 4.61 1.65", "Se -1.62 4.61 -1.65", "W 1.55 2.66 0.00", "Se 3.15 1.74 1.66", "Se 3.15 1.74 -1.66", "Se 1.62 4.61 1.65", "Se 1.62 4.61 -1.65", "W -1.83 -2.57 0.00", "Se 0.00 -3.38 1.60", "Se 0.00 -3.38 -1.60", "W 1.83 -2.57 0.00", "Se 3.26 -3.72 1.67", "Se 3.26 -3.72 -1.67", "Se -3.26 -3.72 1.67", "Se -3.26 -3.72 -1.67", "Se -4.88 -0.94 1.67", "Se -4.88 -0.94 -1.67", "W -3.17 -0.21 0.00"]}, "run_times": ["relaxation with r²SCAN+rVV10 in our DFT code (3 atoms): 8 s on 8 vCPUs (AMD EPYC).", "starting structures, relaxed by the learned potential PET-MAD-S 1.6 (74 atoms): 56 s on 4 vCPUs (AMD EPYC).", "r²SCAN+rVV10 relaxations in our DFT code, with searches for lower electronic states, 23 runs (74 to 75 atoms): 366 to 1,868 s each on 16 vCPUs (AMD EPYC).", "a search for resting places and paths, by the learned potential PET-MAD-S 1.6 (75 atoms): 187 s on 8 vCPUs (AMD EPYC).", "single points in our DFT code, with searches for lower electronic states, by r²SCAN+rVV10, rev-vdW-DF2, RPBE, 3 runs (1 to 75 atoms): 30 to 1,678 s each on 16 vCPUs (AMD EPYC, Intel Xeon).", "HSE06+rVV10 single point in our DFT code, started from r²SCAN+rVV10's, with searches for lower electronic states, 3 runs (1 to 75 atoms): 26 to 120 s each on one H200.", "r²SCAN+rVV10 relaxation of the solid metal in our DFT code (2 atoms): 10 s on 8 vCPUs (AMD EPYC)."]}